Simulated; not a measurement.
{"formula": "GeO2", "space_group": "Pbcn", "property": "Bader charges", "method": {"name": "r²SCAN, with Bader's analysis of the density", "program": "our DFT code", "known_error": "In our tests on over 100 crystals, our DFT code's and VASP's mean charges of an element differed by 0.01 e in the median, and by about 0.3 e at most, in perchlorates, where our DFT code's match a calculation with all the electrons."}, "notes": ["A Bader charge is not an oxidation state: in a salt it's usually smaller, and in an alloy it also counts how the atoms share the space.", "Our own script averages the atoms' charges, and gives any maximum of the density on a bond between two like atoms of a non-metal or metalloid to those atoms.", "The remaining notes are on the crystal's structure and ground state.", "A crystal with this formula and space group has been made, but this one began from another, predicted structure, and needn't have the same arrangement of atoms.", "A real form can lie above another if it is made at high pressure or temperature. DFT can also misrank two forms, as r²SCAN puts rutile above anatase, and hcp Co above bcc.", "The gap in r²SCAN is typically 20 to 30% too narrow, by our tests."], "structure": {"cell": {"a": 4.341, "b": 5.31, "c": 14.433}, "sites": [["Ge", "4c", 0, 0.0516, 0.25], ["Ge", "8d", 0.0037, 0.3554, 0.084], ["O", "8d", 0.2088, 0.3724, 0.5293], ["O", "8d", 0.2123, 0.0854, 0.3621], ["O", "8d", 0.2298, 0.3243, 0.195]], "relaxed_in": "r²SCAN", "starting_structure": "a guess, made by putting other elements into another crystal's structure, and relaxing or resizing it with learned potentials"}, "values": {"mean_charges_e": {"Ge": 2.59, "O": -1.3}, "mean_basin_volumes_Å3": {"Ge": 6.0, "O": 10.9}}, "ground_state": {"method": "r²SCAN", "program": "our DFT code", "energy_above_hull_meV_per_atom": 19, "magnetic_order": "none"}, "notes_on_the_results": {"notes": ["The remaining notes are on the crystal's structure and ground state.", "The crystal lies 19 meV per atom above another structure of this formula, one from the Materials Project in space group P4_2/mnm."]}, "run_times": {"this_property": ["Our DFT code, r²SCAN single point with Bader charges (36 atoms, 120 k-points): 45 s on 16 vCPUs (Intel Xeon)."]}}